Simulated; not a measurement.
{"formula": "SrPdPt2", "space_group": "R-3m", "property": "plasma frequency and Fermi velocity", "method": {"name": "r²SCAN", "program": "The DFT code and BoltzTraP2 26.3.1", "known_error": "In our tests on 28 metals, its plasma frequencies missed the measured ones by 13% in the median and were mostly too high, most of all in the magnets Fe and FeSn, at 1.7 and 2.6 times the measured."}, "notes": ["BoltzTraP2 interpolated the bands from 663 irreducible k-points. The sums over the Fermi surface are at 300 K, without spin–orbit coupling. The plasma frequency is Drude's, unscreened. All electrons are taken to have one mean free path λ, which isn't calculated. Correlations that make electrons heavier are left out."], "values": {"plasma_frequency_eV": 3.25, "rms_fermi_velocity_1e5_m_per_s": 3.56, "resistivity_times_mean_free_path_1e-16_ohm_m2": 19.0, "lowest_plasma_frequency_eV": 1.67, "highest_plasma_frequency_eV": 3.8, "resistivity_times_mean_free_path_along_best_axis_1e-16_ohm_m2": 14.2, "resistivity_times_mean_free_path_along_worst_axis_1e-16_ohm_m2": 58.7}, "structure": {"cell": {"a": 5.454, "c": 26.865}, "sites": [["Sr", "3a", 0, 0, 0], ["Sr", "6c", 0, 0, 0.1407], ["Pd", "3b", 0, 0, 0.5], ["Pd", "6c", 0, 0, 0.3321], ["Pt", "18h", 0.1659, 0.8341, 0.2501]], "relaxed_in": "r²SCAN", "starting_structure": "a calculated one from the Open Quantum Materials Database"}, "ground_state": {"method": "r²SCAN", "program": "dft", "energy_above_hull_meV_per_atom": 4, "magnetic_order": "none"}, "notes_on_the_results": {"notes": ["The plasma frequency is 3.80 eV in the ab plane and 1.67 along c, with a root mean square of 3.25. On their own k-mesh, these sums have 0.61 states per eV and atom at the Fermi level.", "The resistivity times λ is 14.2 × 10⁻¹⁶ Ω m² in the ab plane and 58.7 along c, with a harmonic mean of 19.0."]}, "run_times": {"this_property": ["r²SCAN single point with band energies (12 atoms, 196 k-points, bands at 48 k-points): 26 s on 4 vCPUs (AMD EPYC).", "r²SCAN single point with band energies, 6 runs (12 atoms, 196 k-points): from 16 s (bands at 98 k-points) to 33 s (bands at 663 k-points) on 16 vCPUs (AMD EPYC), summing to 2.8 min.", "BoltzTraP2, band interpolation and Boltzmann transport, 4 runs (12 atoms): from 3 s (6 bands, 48 irreducible k-points) to 7 s (7 bands, 663 irreducible k-points) on 4 vCPUs (AMD EPYC), summing to 19 s.", "Together these used 47 vCPU-minutes."]}}